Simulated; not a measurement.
{"formula": "BiRuO4", "space_group": "Pc", "property": "band gap", "method": {"name": "HSE06, without phonons or spin–orbit coupling", "program": "dft", "known_error": "In our one test on a magnet of a 4d or 5d metal HSE06's gap was about 2 eV wider than the measured one, and in 44 magnetic insulators of 3d metals it missed by 0.7 eV on average."}, "notes": ["Whether the gap is direct is judged in the zone of the magnetic cell, which is twice as large as the crystal's primitive cell and folds its bands.", "Spin–orbit coupling, which is left out, may change this gap.", "The remaining notes are on the crystal's structure and ground state.", "The magnetic orders were compared without spin–orbit coupling, which is strong on Ru, and can change which is lowest.", "r²SCAN can choose the wrong magnetic order, or give one to a crystal that really has none."], "caution": "Some of these results are doubtful; see the notes after them.", "structure": {"cell": {"a": 5.62, "b": 5.041, "c": 5.48, "beta": 102.64}, "sites": [["Bi", "2a", 0, 0.2203, 0], ["Ru", "2a", 0.4459, 0.2597, 0.5354], ["O", "2a", 0.1081, 0.3727, 0.4154], ["O", "2a", 0.3057, 0.0336, 0.7803], ["O", "2a", 0.5471, 0.4771, 0.2892], ["O", "2a", 0.7439, 0.083, 0.6356]], "relaxed_in": "r²SCAN", "starting_structure": "a calculated one from the Alexandria database"}, "values": {"band_gap_eV": 1.29, "gap_type": "indirect", "least_direct_gap_eV": 1.45, "band_gap_with_spin_orbit_eV": null}, "ground_state": {"method": "r²SCAN", "program": "dft", "energy_above_hull_meV_per_atom": 67, "band_gap_eV": 0.49, "band_gap_with_spin_orbit_eV": 0.39, "magnetic_order": "antiferromagnetic"}, "notes_on_the_results": {"notes": ["HSE06 can hold up moments and open a false gap in a compound of a 4d or 5d metal that is really a metal, as many ruthenates and molybdates are.", "HSE06 with spin–orbit coupling isn't set up here for magnets. The change that the coupling makes in r²SCAN would leave a gap of 1.20 eV, but what it does to this partly filled shell there needn't hold in HSE06.", "The remaining notes are on the crystal's structure and ground state.", "The crystal's relaxation began in space group P2_1/c with 12 atoms in the primitive cell, and didn't keep that symmetry.", "The crystal lies 67 meV per atom above another structure of this formula, one from Alexandria in space group P2_1/c.", "The pattern of the opposed spins is in doubt, since the order that was lowest in rougher runs seems to lack a change of structure by which the ground state gained."]}, "run_times": {"this_property": ["HSE06 single point with band energies (24 atoms, 24 k-points, bands at 9 k-points, spin-polarised): 2.2 min on 16 vCPUs (AMD EPYC)."]}}